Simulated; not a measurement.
{"formula": "ScVO4", "space_group": "I4_1/amd", "property": "point defect", "of": {"defect": "Si on V's site"}, "method": {"name": "HSE06 supercell at one k-point, with the atoms relaxed from where r²SCAN left them after a search in PBEsol, and corrected for its size, with r²SCAN's changes of energy in a larger supercell of 192 atoms", "program": "VASP 6.6.1, with our DFT code for the band gap and the permittivities, and pydefect 0.10.1 for the correction", "known_error": "Only two deep acceptors' levels were checked, which were 0.06 and 0.13 eV deeper than measured; it binds localised holes less deeply than our study in r²SCAN, by up to 2 eV in the widest gaps; those tests had no larger supercell and no relaxation in the hybrid."}, "notes": ["Charges from +1 to −1 were calculated, in a supercell of 72 atoms whose images lie 9.6 Å apart. There, at one mean-value k-point, away from Γ, VASP relaxed nine defect structures with PBEsol, and then, with r²SCAN, the best at each charge that the defect held. A relaxation stops, often at its first step in the second functional, once it is predicted to gain under 4 meV more in the first or 8 meV in the second, and that gain is counted. One that runs out of steps may have up to 50 meV left. The size correction (after Kumagai and Oba) uses a static permittivity of 13 to 28 by axis.", "This Si has no valence electron left to give once the defect's charge is −1, so at +1 the further holes are on the host's atoms, some of which may have formed a new bond. Only the nearest neighbours are listed, so longer bonds may be left out.", "The remaining notes are on the crystal's structure and ground state.", "In our tests on thirteen oxides of pentavalent V, the gap in r²SCAN was from 13% narrower than the measured one to 30% wider, and more often wider."], "caution": "Some of these results are doubtful; see the notes after them.", "structure": {"origin_choice": 2, "cell": {"a": 6.781, "c": 6.116}, "sites": [["Sc", "4a", 0, 0.75, 0.125], ["V", "4b", 0, 0.25, 0.375], ["O", "16h", 0, 0.0571, 0.197]], "relaxed_in": "r²SCAN", "starting_structure": "a measured one from the Crystallography Open Database"}, "values": {"host_band_gap_eV": 4.24, "stable_charges": [1, 0, -1], "further_charges_may_be_stable": true, "transition_levels": [{"charges": "+1/0", "above_valence_band_eV": 0.11, "below_conduction_band_eV": 4.13}, {"charges": "0/-1", "above_valence_band_eV": 0.7, "below_conduction_band_eV": 3.54}], "capture_of_a_carrier": {"charge_before": 0, "captures": "electron", "zero_phonon_line_eV": 3.54, "relaxation_energy_eV": 1.25, "mean_phonon_energy_meV": 66, "huang_rhys_factor": 19.1, "classical_barrier_to_nonradiative_capture_eV": 1.04, "emission_peak_if_radiative_eV": 2.29, "emission_width_at_300_K_eV": 0.73}}, "ground_state": {"method": "r²SCAN", "program": "our DFT code", "energy_above_hull_meV_per_atom": 0, "magnetic_order": "none"}, "notes_on_the_results": {"notes": ["VASP then relaxed the perfect cell and four of the defect's structures in HSE06, on the same lattice. The perfect cell's atoms moved by up to 0.01 Å, which gained 0.13 eV, and the defect's structures were given the same moves beforehand. The valence-band top is the perfect cell's highest level, moved by r²SCAN's step from its k-point to the true top. The gap of 4.24 eV is HSE06's by our DFT code on r²SCAN's structure, plus the 0.08 eV by which relaxing widened it at the cell's k-point.", "With r²SCAN, VASP also relaxed the states that are stable or nearly so in a larger supercell, of 192 atoms whose images lie 13.6 Å apart, and corrected them likewise. That changed their energies by −0.03 eV at 0 and +0.05 eV at −1. HSE06 wasn't run in that cell, and its energies at those charges are given the same changes.", "As the Fermi level rises through the gap, the defect's charge goes from +1 to 0, then −1. (+1/0) lies 0.11 eV above the valence-band top and 4.13 eV below the conduction-band bottom. (0/−1) lies 0.70 eV above the valence-band top and 3.54 eV below the conduction-band bottom.", "Counting from the valence-band top, the study from r²SCAN's energies, in HSE06's gap of 4.16 eV on r²SCAN's structure, has (0/−1) at 1.06 eV. That study's energy at a charge of 0 isn't plain r²SCAN's, whose self-interaction tends to spread a carrier. The trapped hole's energy is taken from its orbital, as calculated in the same structure without that carrier.", "At a charge of −1, it has 4 O at 1.63 Å, where V had 4 O at 1.69 Å. At a charge of 0, with one unpaired electron and 66% of the atoms' spin on one O, it has 4 O at 1.60 to 1.69 Å, where V had 4 O at 1.69 Å. At a charge of +1, it has 4 O at 1.56 to 1.68 Å, where V had 4 O at 1.69 Å, and lies 0.3 Å off the site, and 2 O atoms have moved 0.6 to 0.7 Å off their sites.", "The defect's own relaxation in HSE06 gained 0.02 eV at +1, 0.03 eV at 0 and 0.01 eV at −1. With self-interaction taken out, the study in r²SCAN traps a hole 1.06 eV from the valence-band top, at a charge of 0. Methods can differ by half an eV or more on such a carrier, even on one structure.", "At a charge of 0 the defect can capture an electron from the conduction-band bottom, which frees 3.54 eV. The atoms then move, by 2.2 amu^½ Å in mass-weighted distance, and give 1.25 eV to phonons, so the emission peaks at 2.29 eV. Of that relaxation, 0.36 eV is the correction for the cell's size, mostly for the ions' polarisation beyond it. The motion and its forces are only those within the cell. By the forces that set off that motion, the phonons' mean energy is 66 meV, and so the Huang–Rhys factor is 19. That makes the band 0.68 eV wide at half its height in the cold, and 0.73 eV at 300 K. The two states' parabolas cross 1.0 eV up, which is the classical barrier to capture without light. Any error in HSE06's gap passes into these energies. Stiff modes rule the phonons' mean energy, so the Huang–Rhys factor is a lower bound. In our one test, HSE06 put the emission of C in GaN 0.6 eV too low.", "No starting structure put a second hole into the first one's distortion, so a state with two may lie lower than any here, which would deepen its level or add one.", "The level (+1/0) lies so near the valence-band top that the charge +1 may not be stable. In such a compound of V, HSE06's gap may be too wide as well as too narrow, and the levels' depths err with it."]}, "run_times": {"this_property": ["Our DFT code, r²SCAN single point (12 atoms, 4×4×4 k-mesh): 4 s on 4 vCPUs (Intel Xeon).", "Our DFT code, HSE06 single point (12 atoms, 32 k-points): 7 s on 16 vCPUs (AMD EPYC).", "Our DFT code, r²SCAN single point with band energies (12 atoms, 5×5×5 k-mesh, bands at 4 k-points): 4 s on 4 vCPUs (Intel Xeon).", "Our DFT code, r²SCAN DFPT Γ-point phonons, permittivity and Born charges with their ground state (12 atoms, 4×4×4 k-mesh, further k-points of its own for the field's response): 4 s on one H100 GPU.", "pydefect, finite-size charge corrections, 17 runs: 2 to 3 s each on 4 vCPUs, summing to 40 s.", "Its runs, timed or not, include those on the perfect crystal, and the semilocal search for the defect's structures."]}}